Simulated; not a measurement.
{"formula": "K3P", "space_group": "P6_3/mmc", "property": "surface energy and band edges", "of": {"face": "(1 0 -1 0)", "termination": "half a plane of K, with K2P at 1.63 Å beneath it as cut"}, "method": {"name": "r²SCAN+rVV10 on a slab, with HSE06 for the band edges that are marked so", "program": "dft", "known_error": "In our tests on ten faces, ionisation energies were on average 0.4 eV off in HSE06 and 0.8 in r²SCAN, and up to 1.1 and 1.7 too low (MgO), and seven faces' affinities 0.3 and 0.4 eV off on average, and up to 0.9 and 1.2; the surface energy is untested."}, "notes": ["The cut leaves half of one plane on each side, and a face that ends in a whole plane can have very different values.", "The cut breaks 10.7 K–P (3.25 to 3.66 Å) bonds per nm², for the two new faces together.", "The slab is bare and stoichiometric. A learned potential (PET-OMat) chose its cut and starting positions, from which r²SCAN+rVV10 relaxed it, with its middle held. A reconstruction may have been missed."], "caution": "The crystal's structure or ground state is in some doubt; see the notes after the results.", "structure": {"cell": {"a": 5.636, "c": 9.96}, "sites": [["K", "2b", 0, 0, 0.25], ["K", "4f", "1/3", "2/3", 0.5814], ["P", "2c", "1/3", "2/3", 0.25]], "relaxed_in": "r²SCAN+rVV10", "starting_structure": "a calculated one from the Materials Project", "slab": {"atoms": 40, "thickness_A": 24.4, "surface_cell": {"a": 5.64, "b": 9.96, "gamma": 90.0}}}, "values": {"surface_energy_J_per_m2": 0.28, "ionisation_energy_eV": 2.09, "electron_affinity_eV": 1.5, "ionisation_energy_hse06_eV": 2.2, "electron_affinity_hse06_eV": 1.32, "gap_at_face_eV": 0.59, "tensile_surface_stress_averaged_over_directions_N_per_m": 0.6, "outer_atoms_move_out_from_slab_middle_A": {"K": 0.01}}, "ground_state": {"method": "r²SCAN+rVV10", "program": "dft", "energy_above_hull_meV_per_atom": 0, "magnetic_order": "none"}, "notes_on_the_results": {"notes": ["The remaining notes are on the crystal's structure and ground state.", "At its size, the gap in r²SCAN+rVV10 is typically 20 to 40% too narrow, by our tests, and can be under half the real one."]}, "run_times": {"this_property": ["The learned potential PET-OMat, first guess at the structure, which DFT may not use (8 atoms): 8 s on 4 vCPUs (AMD EPYC).", "The learned potential PET-OMat, screening and relaxations of candidate slabs, 3 runs (at most 128 atoms): from 39 s (1 face) to 6.0 min (13 faces) on 16 vCPUs (AMD EPYC), summing to 7.6 min.", "r²SCAN+rVV10 relaxation in a fixed cell, 6 runs (cell with vacuum): from 10 s (16 atoms, 16 k-points, 4 steps) to 44 s (40 atoms, 8 k-points, 6 steps) on 16 vCPUs (AMD EPYC), summing to 2.7 min.", "r²SCAN+rVV10 single point, 6 runs (cell with vacuum): from 7 s (24 atoms, 25 k-points) to 31 s (40 atoms, 15 k-points) on 16 vCPUs (AMD EPYC), summing to 99 s.", "r²SCAN+rVV10 single point, 6 runs: from 6 s (8 atoms, 100 k-points) to 23 s (24 atoms, 6 k-points, cell with vacuum) on 4 vCPUs (AMD EPYC), summing to 71 s.", "r²SCAN+rVV10 single point with band energies, 3 runs (cell with vacuum): from 14 s (24 atoms, 25 k-points, bands at 12 k-points) to 48 s (40 atoms, 15 k-points, bands at 18 k-points) on 16 vCPUs (AMD EPYC), summing to 1.8 min.", "r²SCAN+rVV10 single point with band energies (8 atoms, 75 k-points, bands at 1 k-point): 5 s on 4 vCPUs (AMD EPYC).", "HSE06 single point with band energies (8 atoms, 75 k-points, bands at 3 k-points): 16 s on 16 vCPUs (AMD EPYC).", "HSE06 single point, 3 runs (cell with vacuum): from 16 s (16 atoms, 9 k-points) to 61 s (24 atoms, 9 k-points) on 16 vCPUs (AMD EPYC), summing to 1.9 min.", "Together these used 4.3 vCPU-hours.", "These runs were for 3 cuts of its faces together."]}}